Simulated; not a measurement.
{"formula": "Mg2In2Se5", "space_group": "P-3m1", "property": "point defect", "of": {"defect": "N on Se's site", "site": ["Se", "2d", "1/3", "2/3", 0.8233]}, "method": {"name": "r²SCAN+rVV10 supercell at one k-point, searched from several starting structures in PBEsol, corrected for its size, and set against HSE06's band edges", "program": "VASP 6.6.1, with our DFT code for the band edges and the permittivity, and pydefect 0.10.1 for the correction", "known_error": "Twenty-four acceptors' levels were 0.26 eV from measured ones on average, and mostly too deep, and localised holes were up to 0.8 eV too deep; formation energies were 0.5 eV off for Schottky and Frenkel pairs, nearly all in halides, and a like calculation of neutral oxygen vacancies was 0.8 eV off."}, "notes": ["N₂ is taken as no richer than at 1000 K and 1 bar, and all else is at 0 K.", "Only the nearest neighbours are listed, so longer bonds may be left out."], "caution": "Some of these results are doubtful; see the notes after them.", "values": {"host_band_gap_eV": 1.45, "stable_charges": [0, -1], "further_charges_may_be_stable": true, "transition_levels": [{"charges": "0/-1", "above_valence_band_eV": 0.31, "below_conduction_band_eV": 1.14}], "formation_energy_with_fermi_level_at_valence_band_top_eV": {"+1": 2.99, "0": 2.71, "-1": 3.03}, "formation_energy_with_fermi_level_in_mid_gap_eV": 2.3, "growth_for_these_energies": {"favours_the_defect": "most", "chemical_potentials_from_elements_at_0_K_eV": {"N": -1.03, "Se": -0.86}, "in_equilibrium_with": ["the phases into which the crystal would decompose, in its place", "N₂ gas at 1000 K and 1 bar", "solid MgSe from the Materials Project", "solid MgIn₂Se₄ from the Materials Project", "solid InSe from the Materials Project"]}, "unpaired_electrons": {"0": 1, "-1": 0}}, "structure": {"cell": {"a": 4.021, "c": 16.431}, "sites": [["Mg", "2d", "1/3", "2/3", 0.0957], ["In", "2d", "1/3", "2/3", 0.6714], ["Se", "1a", 0, 0, 0], ["Se", "2d", "1/3", "2/3", 0.404], ["Se", "2d", "1/3", "2/3", 0.8233]], "relaxed_in": "r²SCAN+rVV10", "starting_structure": "a calculated one, made by putting other elements into a structure from the Materials Project or the Crystallography Open Database and relaxing it with the learned potential PET-OMat"}, "ground_state": {"method": "r²SCAN+rVV10", "program": "our DFT code", "energy_above_hull_meV_per_atom": 11, "magnetic_order": "none"}, "notes_on_the_results": {"notes": ["Charges from +1 to −1 were calculated, in a supercell of 63 atoms whose images lie 10.6 Å apart. There, at one mean-value k-point, away from Γ, VASP relaxed twelve defect structures with PBEsol, and then, with r²SCAN+rVV10, the best at each charge that the defect held. A relaxation stops, often at its first step in the second functional, once it is predicted to gain under 4 meV more in the first or 8 meV in the second, and that gain is counted. One that runs out of steps may have up to 50 meV left. The size correction (after Kumagai and Oba) uses a static permittivity of 9.0 to 13.5 by axis. Of three sites it is on the one that is lowest at a charge of −1, by 0.39 and 1.38 eV in PBEsol. Its other charges were started only there, and on another site its levels may differ.", "Aligned by the mean electrostatic potential, HSE06's valence-band top lies 0.27 eV below r²SCAN+rVV10's, and its conduction-band bottom 0.13 eV above r²SCAN+rVV10's, whose gap is 1.05 eV with the supercell's settings. Unless it is said below, a deep level stays put while those edges move, so its depth changes by that edge's shift.", "At the level (0/−1) the hole is localised on and around one Se (one with 6 Mg neighbours), though it is at the point of spreading. Its energy is taken from the orbital that it empties, in the distorted cell with that orbital filled, since r²SCAN would spread it out, and moves with the valence-band top from r²SCAN to HSE06. In our tests holes that spread this far over their neighbours came out 0.2 to 0.3 eV too deep in a cell of the usual size. So this acceptor may really be shallow. It isn't known whether the defect can turn positive, since no starting structure put a second hole into the first one's distortion.", "At a charge of −1, it has 1 In at 2.03 Å and 3 Mg at 2.06 Å, where Se had 1 In at 2.50 Å and 3 Mg at 2.68 Å. At a charge of 0 the defect has the localised hole. 28% of its orbital is on one Se, with 40% in all on four more Se nearby. The first Se's 6 bonds to Mg, of 2.78 to 2.84 Å, lengthen by between 0.05 and 0.16 Å.", "At a charge of +1 it or the atoms near it can rearrange, but the best such structure that was found misses being stable by 0.27 eV where it comes nearest: it has 1 Se at 2.01 Å, 3 Mg at 2.16 to 2.35 Å and 1 In at 2.17 Å, where Se had 1 In at 2.50 Å and 3 Mg at 2.68 Å, and lies 0.8 Å off the site, and one In atom has moved 1.5 Å off its site.", "These energies put the crystal 11 meV per atom above its competing phases of other formulas, which is within the functional's error, so it is taken as level with them, which narrows the chemical potentials' range or fixes them.", "The following capture's numbers are only for information, and aren't settled, since the carrier is loosely trapped, and in GaN such a one's emission came out 0.8 eV too low. At a charge of 0 the defect can capture an electron from the conduction-band bottom, which frees 1.14 eV. The atoms then move, by 2.7 amu^½ Å in mass-weighted distance, and give 0.39 eV to phonons, so the emission peaks at 0.75 eV. Of that relaxation, 0.12 eV is the correction for the cell's size, mostly for the ions' polarisation beyond it. The motion and its forces are only those within the cell. By the forces that set off that motion, the phonons' mean energy is 31 meV, and so the Huang–Rhys factor is 13. That makes the band 0.26 eV wide at half its height in the cold, and 0.35 eV at 300 K. The two states' parabolas cross 0.36 eV up, which is the classical barrier to capture without light. Any error in HSE06's gap passes into these energies.", "The remaining notes are on the crystal's structure and ground state.", "At its size, the gap in r²SCAN+rVV10 is typically 20 to 40% too narrow, by our tests, and can be under half the real one."]}, "run_times": {"this_property": ["Our DFT code, r²SCAN single point, 2 runs (9 atoms): 5 s (72 k-points) and 7 s (225 k-points) on 4 vCPUs.", "Our DFT code, r²SCAN single point with band energies, 2 runs (9 atoms, 72 k-points): 6 s (bands at 4 k-points) and 10 s (bands at 59 k-points) on 4 vCPUs.", "Our DFT code, HSE06 single point (9 atoms, 98 k-points): 62 s on 16 vCPUs (Intel Xeon).", "Our DFT code, r²SCAN single point with band energies (9 atoms, 98 k-points, bands at 4 k-points): 7 s on 4 vCPUs (Intel Xeon 6975P-C).", "Our DFT code, r²SCAN DFPT Γ-point phonons, permittivity and Born charges with their ground state (9 atoms, 144 k-points, 288-point k-mesh for the density and further k-points of its own for the field's response): 3.3 min on 4 vCPUs (AMD EPYC 9R45).", "pydefect, finite-size charge corrections, 21 runs: 2 to 4 s each on 4 vCPUs, summing to 50 s.", "Its runs, timed or not, include those on the perfect crystal, and any on an element, but not those behind its hull of competing phases."]}}